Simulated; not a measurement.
{"formula": "NaRuCl6", "space_group": "R-3m", "property": "Bader charges", "method": {"name": "r²SCAN+rVV10, with Bader's analysis of the density", "program": "our DFT code", "known_error": "In our tests on over 100 crystals, our DFT code's and VASP's mean charges of an element differed by 0.01 e in the median, and by about 0.3 e at most, in perchlorates, where our DFT code's match a calculation with all the electrons."}, "notes": ["A Bader charge is not an oxidation state: in a salt it's usually smaller, and in an alloy it also counts how the atoms share the space.", "Our own script averages the atoms' charges, and gives any maximum of the density on a bond between two like atoms of a non-metal or metalloid to those atoms.", "The remaining notes are on the crystal's structure and ground state.", "Without a U, the gap in r²SCAN+rVV10 of a compound with moments on an open d shell can be several times too narrow.", "r²SCAN+rVV10 can choose the wrong magnetic order, or give one to a crystal that really has none."], "caution": "The crystal's structure or ground state is in some doubt; see the notes after the results.", "values": {"mean_charges_e": {"Na": 0.91, "Ru": 1.59, "Cl": -0.42}, "mean_basin_volumes_Å3": {"Na": 11.0, "Ru": 11.8, "Cl": 33.0}}, "structure": {"cell": {"a": 10.382, "c": 7.158}, "sites": [["Na", "3a", 0, 0, 0], ["Ru", "3b", 0, 0, 0.5], ["Cl", "18h", 0.1041, 0.8959, 0.6869]], "relaxed_in": "r²SCAN+rVV10", "starting_structure": "a calculated one, made by putting other elements into a structure from the Materials Project or the Crystallography Open Database and relaxing it with the learned potential PET-OMat"}, "ground_state": {"method": "r²SCAN+rVV10", "program": "our DFT code", "energy_above_hull_meV_per_atom": 58, "magnetic_order": "antiferromagnetic"}, "notes_on_the_results": {"notes": ["The remaining notes are on the crystal's structure and ground state.", "The ground state leaves out spin–orbit coupling, which is strong on Ru, and can change or remove the moments, and with them the order and any gap."]}, "run_times": {"this_property": ["Our DFT code, r²SCAN+rVV10 single point with Bader charges (16 atoms, 108 k-points, spin-polarised): 15 s on 16 vCPUs (AMD EPYC)."]}}